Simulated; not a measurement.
{"formula": "Ba2Cu2PtO6", "space_group": "Cm", "property": "altermagnetism and spin splitting", "method": {"name": "r²SCAN+U (U = 3 eV on Cu)", "program": "dft", "known_error": "Its classing of a given order agreed with a second analysis for all 137 antiferromagnets in our tests, so it is as sure as the calculated order and structure."}, "notes": ["The values leave out spin–orbit coupling.", "The remaining notes are on the crystal's structure and ground state.", "The crystal's structure is within 0.1 Å of space group C2/m.", "In our tests on ten oxides and oxychlorides of divalent Cu, the gap in r²SCAN with a U missed measured ones by 0.4 eV on average, and was from 1.0 too narrow to 0.4 too wide.", "With spin–orbit coupling a gap in r²SCAN+U is usually too narrow, so it needn't be nearer the real one than the gap without.", "r²SCAN+U can choose the wrong magnetic order, or give one to a crystal that really has none.", "Where Cu is beyond divalent, the gap and the moments can be false: r²SCAN with a U gave both to LaCuO₃, whose films are paramagnetic metals (Wang et al., arXiv:2504.07369, 2025).", "With a U, an order of the d orbitals can distort a crystal far more than it really does."], "structure": {"cell": {"a": 10.114, "b": 5.859, "c": 6.235, "beta": 120.88}, "sites": [["Ba", "2a", 0, 0, 0], ["Ba", "2a", 0.4375, 0, 0.3269], ["Cu", "2a", 0.6322, 0, 0.8928], ["Cu", "2a", 0.8057, 0, 0.4331], ["Pt", "2a", 0.2211, 0, 0.6635], ["O", "2a", 0.4498, 0, 0.8884], ["O", "2a", 0.9881, 0, 0.4278], ["O", "4b", 0.2129, 0.2255, 0.4152], ["O", "4b", 0.2338, 0.2298, 0.9159]], "relaxed_in": "r²SCAN+U (U = 3 eV on Cu)", "starting_structure": "a calculated one from the Alexandria database"}, "values": {"is_altermagnet": false, "largest_spin_moment_within_a_sphere_μB": 0.49}, "ground_state": {"method": "r²SCAN+U", "program": "dft", "energy_above_hull_meV_per_atom": 121, "magnetic_order": "antiferromagnetic"}, "notes_on_the_results": {"notes": ["In the calculated order, spins are opposed in all of the Cu1–Cu2 pairs at 2.89 Å and in none at 4.06 Å. An element's sites are numbered as they come in the structure. The real crystal's pattern can be another.", "It isn't an altermagnet, since a translation takes one spin's atoms to the other's, which makes the two spins' bands the same at every k-point. None of the orders that were searched is one.", "The remaining notes are on the crystal's structure and ground state.", "The crystal's relaxation began in space group R-3m with 11 atoms in the primitive cell, and didn't keep that symmetry."]}}